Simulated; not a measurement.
{"formula": "Ca8Pt2Sn", "space_group": "C2/m", "property": "Mössbauer parameters", "of": {"nucleus": "119Sn"}, "method": {"name": "r²SCAN", "program": "dft", "known_error": "In our tests its isomer shifts missed 27 measured ones by 0.12 mm/s on average, and its splittings were typically a quarter off, and too large for tin(II)."}, "notes": ["The parameters are for atoms at rest. Velocities are for the γ ray of 23.87 keV. The splitting has the sign of eQVzz, for the excited level's tabulated quadrupole moment Q of −132 mb (Stone, IAEA, INDC(NDS)-0833, 2021).", "The isomer shift is against CaSnO₃ or SnO₂, from the density at the nucleus by a straight line that is fitted to the measured shifts of 27 sites. How well it ranks similar crystals hasn't been tested.", "Spin–orbit coupling is left out, which can move the gradients at and beside Pt and Sn. In our tests it moved some heavy elements' by next to nothing, and Bi's in Bi₂Se₃ by over half."], "structure": {"cell": {"a": 9.193, "b": 13.427, "c": 5.585, "beta": 103.32}, "sites": [["Ca", "4g", 0, 0.2448, 0], ["Ca", "4i", 0.3767, 0, 0.1992], ["Ca", "8j", 0.1934, 0.1342, 0.5792], ["Pt", "4h", 0, 0.3166, 0.5], ["Sn", "2a", 0, 0, 0]], "relaxed_in": "r²SCAN", "starting_structure": "a calculated one from the Alexandria database"}, "values": {"sites": {"Sn": {"isomer_shift_mm_per_s": 1.87, "quadrupole_splitting_mm_per_s": -0.72, "Vzz_1e21_V_per_m2": 8.39, "asymmetry": 0.45, "Vzz_axis": "along c"}}}, "ground_state": {"method": "r²SCAN", "program": "dft", "energy_above_hull_meV_per_atom": 68, "magnetic_order": "none"}, "notes_on_the_results": {"notes": ["By Löwdin's projections, Sn's valence shell holds 1.51 s and 3.67 p electrons, of which the p orbital along the axis of Vzz holds 1.18 electrons, and the two across it 1.25 each on average. These counts move charge from anions to cations, so they compare only between sites with like neighbours, and to about 0.03 electron. In our tests an imbalance of under 0.2 electron followed the gradient poorly. In a few test crystals an s electron was worth about +3.6 mm/s of shift, and a p electron −0.4."]}, "run_times": {"this_property": ["r²SCAN single point with electric field gradients, 2 runs (11 atoms): 15 s (288 k-points) and 21 s (588 k-points) on 16 vCPUs (AMD EPYC).", "r²SCAN single point (11 atoms, 288 k-points): 24 s on 16 vCPUs (AMD EPYC).", "Together these used 16 vCPU-minutes."]}}